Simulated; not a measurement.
{"formula": "La6Ga2NF", "space_group": "Fm-3m", "property": "optical response and colour of a metal", "method": {"name": "r²SCAN+rVV10", "program": "dft", "known_error": "In our tests on 21 metals, its reflectance near 633 nm missed the measured one by 4 percentage points in the median, but by 19 to 28 in copper, TiN and AuAl₂, and in an earlier test by 38 in VN."}, "notes": ["The spectrum is that of independent particles, without local fields or spin–orbit coupling. The free electrons' damping isn't calculated, but taken as 0.1 eV. The transitions between bands are smeared by 0.1 eV, and their lifetimes, which would smooth peaks and dips, are left out.", "A reflectance is a flat surface's at normal incidence, and the colour is that of its mirror reflection in daylight. They and ε are means over polarisations. The film is free-standing and has that mean ε, and the sunlight is AM1.5G. The sphere is far smaller than the wavelength, and a value for a range is a mean over photon energy. The dip is the lowest clear local minimum from 390 to 750 nm, and its place is only rough.", "r²SCAN+rVV10 misplaces the f levels of La, so the transitions from or to them are unreliable.", "The lowest plasmon is taken as the first energy at which ε₁ rises through zero with an ε₂ under 2, or under 5 if that zero is sharp. The strongest peak of energy loss can lie far higher. Over 8 eV ε₁ often grazes zero, so the plasmon can be many eV wide, and another zero could have counted. Its energy hasn't been tested against measurement."], "values": {"unscreened_plasma_energy_of_free_electrons_eV": 3.39, "lowest_plasmon_eV": 8.46, "interband_onset_eV": null, "reflectance_percent": {"450 nm": 59, "550 nm": 58, "633 nm": 65, "650 nm": 65}, "permittivity_at_633_nm": {"ε1": -10, "ε2": 22}, "dip_in_reflectance": {"wavelength_nm": 540, "reflectance_percent": 58}, "interband_ε2": {"0.5 eV": 42, "0.75 eV": 34, "1 eV": 29, "1.25 eV": 26, "1.5 eV": 28, "2 eV": 20, "3 eV": 6.5, "5 eV": 7.8}, "plasmonic_quality_−ε1/ε2_at_633_nm": 0.48, "colour_CIELAB": {"L*": 82, "a*": 2, "b*": 2, "C*": 3}, "sunlight_absorbed_by_an_opaque_piece_percent": 40, "daylight_through_a_10_nm_film_percent": 26, "absorption_of_a_small_sphere_in_water_um2_per_um3": {"400 to 700 nm": 23, "700 to 1350 nm": 5.0}, "mean_interband_ε2_from_800_to_2500_nm": 30}, "structure": {"cell": {"a": 10.054}, "sites": [["La", "24e", 0.2439, 0, 0], ["Ga", "8c", 0.25, 0.25, 0.25], ["N", "4a", 0, 0, 0], ["F", "4b", 0.5, 0.5, 0.5]], "relaxed_in": "r²SCAN+rVV10", "starting_structure": "a calculated one from the Alexandria database"}, "ground_state": {"method": "r²SCAN+rVV10", "program": "dft", "energy_above_hull_meV_per_atom": 56, "magnetic_order": "none"}, "notes_on_the_results": {"notes": ["The mean ε₁ first rises through zero at 1.12 eV, but with an ε₂ of 28 that is too damped to count as a plasmon. The lowest zero that is sharp, or has little loss, is the plasmon at 8.46 eV.", "Up to 8 eV, the mean ε₂ of the transitions between bands has local peaks of 10 at 4.2 eV and 4.4 at 7.0 eV. It is already over 1 at 0.3 eV, the lowest energy that is looked at, so no onset is given. A clear window, in which it stays under 1 just above the plasmon, is looked for only where the plasmon lies under 5 eV.", "Between 0.5 and 5 eV, a small sphere of it in water absorbs with its most prominent peak at 3.44 eV, where its cross-section for each volume is 52 μm² per μm³ and ε is −1.1 + 6.2i. By 5 eV that cross-section has risen further, to 68. The sphere's plasmon needs ε₁ near −3.5 and a small ε₂."]}, "run_times": {"this_property": ["r²SCAN+rVV10 single point with independent-particle optics (10 atoms, 6×6×6 k-mesh, 197 bands, k·p interpolation between the k-points): 70 s on 4 vCPUs (Intel Xeon)."]}}